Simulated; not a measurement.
{"formula": "Na3Ca2AuO6", "space_group": "C2/m", "property": "electric field gradients and quadrupole couplings", "method": {"name": "r²SCAN", "program": "dft", "known_error": "These runs use's own PAW data, which differ from the ground state's."}, "notes": ["The gradients are for atoms at rest. Vzz is the tensor's principal value of largest size. A coupling is the size of eQVzz/h, for the isotope's tabulated quadrupole moment Q (Stone, IAEA, INDC(NDS)-0833, 2021). A site's number counts its element's sites in the structure's order.", "Spin–orbit coupling is left out, which can move the gradients at and beside Au. In our tests it moved some heavy elements' by next to nothing, and Bi's in Bi₂Se₃ by over half.", "The remaining notes are on the crystal's structure and ground state.", "In our tests on compounds of Rh, Ir, Pd, Pt or Au with oxygen or a halogen, the gap in r²SCAN was typically 30 to 50% narrower than HSE06's, which may itself be too wide."], "caution": "Some of these results are doubtful; see the notes after them.", "structure": {"cell": {"a": 5.703, "b": 9.881, "c": 5.781, "beta": 109.22}, "sites": [["Na", "2a", 0, 0, 0], ["Na", "4g", 0, 0.3431, 0], ["Ca", "4h", 0, 0.1673, 0.5], ["Au", "2d", 0, 0.5, 0.5], ["O", "4i", 0.2731, 0, 0.7104], ["O", "8j", 0.2195, 0.3525, 0.718]], "relaxed_in": "r²SCAN", "starting_structure": "a calculated one from the Alexandria database"}, "values": {"sites": {"Na1": {"Vzz_1e21_V_per_m2": 2.1, "asymmetry": 0.96, "isotope": "23Na", "quadrupole_coupling_size_MHz": 5.29, "highest_NQR_line_MHz": 3.02}, "Na2": {"Vzz_1e21_V_per_m2": -1.49, "asymmetry": 0.11, "isotope": "23Na", "quadrupole_coupling_size_MHz": 3.75, "highest_NQR_line_MHz": 1.88}, "Ca": {"Vzz_1e21_V_per_m2": 3.01, "asymmetry": 0.23, "isotope": "43Ca", "quadrupole_coupling_size_MHz": 2.97, "highest_NQR_line_MHz": 0.634}, "Au": {"Vzz_1e21_V_per_m2": -2.83, "asymmetry": 0.23, "Vzz_axis": "towards a neighbouring O", "isotope": "197Au", "quadrupole_coupling_size_MHz": 37.5, "highest_NQR_line_MHz": 18.9}, "O1": {"Vzz_1e21_V_per_m2": 17.4, "asymmetry": 0.07, "isotope": "17O", "quadrupole_coupling_size_MHz": 10.8, "highest_NQR_line_MHz": 3.22}, "O2": {"Vzz_1e21_V_per_m2": 17.4, "asymmetry": 0.03, "isotope": "17O", "quadrupole_coupling_size_MHz": 10.8, "highest_NQR_line_MHz": 3.23}}}, "ground_state": {"method": "r²SCAN", "program": "dft", "energy_above_hull_meV_per_atom": 0, "magnetic_order": "none"}, "notes_on_the_results": {"notes": ["By Löwdin's projections in the DFT code, Au's d orbitals hold 8.62 electrons, and dxy + dx²−y² − (dxz + dyz)/2 − dz² is 0.00, with z along the axis of Vzz. These counts move charge from anions to cations, so they compare only between sites with like neighbours, and to about 0.03 electron. A positive imbalance makes Vzz more positive, but uneven p orbitals, which aren't counted, often outweigh it.", "The gradient at Au is less sure than the known error says. Those of linear gold(I) were 11 to 38% too small, and those of square-planar gold(III) up to 1.9 mm/s off, most of all where the measured one is near zero.", "Where the asymmetry is near 1, Vzz's sign and axis say little."]}, "run_times": {"this_property": ["r²SCAN single point with electric field gradients (12 atoms, 294 k-points): 27 s on 4 vCPUs (Intel Xeon).", "r²SCAN single point (12 atoms, 294 k-points): 60 s on 4 vCPUs (Intel Xeon).", "Together these used 5.8 vCPU-minutes."]}}